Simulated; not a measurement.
{"property": "adsorption energy", "adsorbate": "SiMe3F", "adsorbate_name": "fluorotrimethylsilane", "adsorbate_formula": "C3H9FSi", "surface": "amorphous SiO₂ with 4.1 OH per nm²", "series": ["Adsorption of trimethylsilyl compounds, Me3SiX, on amorphous SiO₂ with 4.1 OH per nm², changing the group X", "Adsorption of SiMe3F on hydroxylated amorphous oxides, changing the oxide", "Adsorption of SiMe3F on hydroxylated SiO₂, changing its form and face", "Adsorption of SiMe3F on the metals, nitrides and oxides that meet in selective deposition, changing the surface"], "definition": "The energy of the slab with one adsorbate, less those of the relaxed clean slab and the free adsorbate, so that a negative one means binding. It has no zero-point, thermal or spin–orbit term.", "method": "Plane-wave PAW DFT, with a dipole correction and Gaussian smearing of 0.01 eV, extrapolated to none. r²SCAN+rVV10 relaxed the slabs at a cutoff of 570 eV with the Γ point. rev-vdW-DF2, RPBE-D3, HSE06-D3 and ωB97M-V are self-consistent single points on those structures, at 510 eV (570 for ωB97M-V). D3 is the dftd3 library's, with zero damping for RPBE and Becke–Johnson damping for HSE06. The free adsorbate is in a box, at Γ, relaxed from a conformer that the learned potential OrbMol chose. The DFT code's cutoffs are the middle of a smooth edge, and its single points have its search for lower electronic states. The slab's runs have no spin, and that with the adsorbate was tested for a magnetic state.", "slab": "The slab was cut from a glass that the learned potential PET-MAD-S 1.6 quenched from the melt, and that r²SCAN+rVV10 relaxed to zero stress. Its lower part is held, and the cut bonds there are capped with H or OH. That potential chose which silanols to condense, and annealed the top, and r²SCAN+rVV10 then chose among several forms. Its cell has 60 O, 29 Si and 12 H, and one adsorbate on one side, which is 0.69 per nm².", "search": "The learned potential PET-MAD with D3 and another learned potential proposed poses from 240 starts and 48 further moves. DFT took a few steps in 10 trials, and went on to relax 5. The search was for the whole molecule, and didn't look for its reactions, whose products may lie much lower. Starts were put in contact, so a barrier may lie between the gas and a structure here.", "known_errors": "Against 14 measured energies of small molecules on hydroxylated silica, r²SCAN+rVV10 failed our check. It missed them by 0.51 eV on average (95% of their mean), mostly binding too strongly, and changes between like cases by 0.30 eV (326%). The other methods' errors in the energies were 83% in rev-vdW-DF2, 78% in RPBE-D3, 101% in HSE06-D3 and 93% in ωB97M-V. All but one of those cases set a powder against the best site of a small patch of glass, which has deep hollows and strained Si. They leave out additions across a Si–O bond, by a rule made after the first results. On quartz, the one crystal, r²SCAN+rVV10's error was 5%. None of those adsorbates had F or Si. In 76 adsorptions of molecules on silicon and, less often, its oxide and nitride, mostly weak ones, the mean differences from our values corrected to CCSD(T) were 8% (0.05 eV) for r²SCAN+rVV10, 10% for rev-vdW-DF2, 12% for ωB97M-V, 15% for RPBE-D3 and 17% for HSE06-D3. In 70 random cases, two searches that were at least as thorough as this one differed by over 0.05 eV in five (by up to 1.2 eV, or about 50%), and in a sixth only one of them found a minimum with the molecule whole. So a lower structure is missed in a few per cent or more. In 25 cases, 1.3 to 2 times the area moved the energy by 0.02 eV on average (1%), and 0.19 at most. In 27 cases on nine crystalline faces, a slab half as thick again moved it by 0.01 eV on average (1%) and 0.08 at most, but on rutile TiO₂(110) the thickness moved it by up to 0.3 eV (12%). ", "notes": ["This is one patch of 1.5 nm² of one glass, whose sites differ from each other and from other patches'. It has strained small rings, and hollows about 5 Å deep.", "The energies here count from a higher, metastable form."], "adsorption_energy_eV": {"r²SCAN+rVV10": -0.85, "rev-vdW-DF2": -0.81, "RPBE-D3": -0.83, "HSE06-D3": -0.95, "ωB97M-V": -0.9}, "agreement": "The 5 functionals agree on the sign. They span 0.14 eV, or 16% of r²SCAN+rVV10's value.", "log10_of_the_desorption_rate_per_s": {"about": "Only an estimate, which takes the binding energy for the barrier. Its prefactor of 1e16 per second is assumed, and could be off by two or three powers of ten. Each 0.1 eV of error in the energy is about another, and r²SCAN+rVV10 mostly binds too strongly, so the true rate is probably higher, and may lie outside the range. A reaction may come first.", "150 °C": {"r²SCAN+rVV10": 6, "range_over_the_functionals": [5, 6]}, "300 °C": {"r²SCAN+rVV10": 9, "range_over_the_functionals": [8, 9]}}, "in_r²SCAN+rVV10": {"geometry": {"about": "A bond here is a distance within 0.4 Å of the sum of two covalent radii, or 0.3 Å with H.", "binding": "No atom of it is within bonding distance of the surface. It accepts 1 hydrogen bond.", "hydrogen_bonds_ang": [{"surface O–H···F": 1.92}], "height_of_its_lowest_C_over_the_outermost_O_ang": -1.55, "its_most_changed_bonds_free_and_adsorbed_ang": {"Si–F": [[1.61, 1.646]]}, "largest_move_in_the_slab_but_for_H_ang": {"O": 0.1}, "shortest_distance_to_its_periodic_images_ang": 7.93}, "parts_of_the_energy_eV": {"straining_the_slab": 0.04, "straining_the_adsorbate": 0.03, "joining_the_two_in_those_shapes": -0.92}, "rVV10's_term_within_the_whole_eV": -0.38, "bader_charges_e": {"net_on_the_adsorbate's_atoms": 0.01, "at_its_closest_bonds_before_and_after": {"surface H (which had bonds to 1 O)": [0.62, 0.65], "adsorbate F (which had bonds to 1 Si)": [-0.88, -0.89]}}, "dipole_of_the_free_adsorbate_debye": 1.78, "shift_of_the_vacuum_level_on_adsorption_eV": -0.12, "other_relaxed_structures": [{"binding": "No atom of it is within bonding distance of the surface, and it has no ordinary hydrogen bond.", "energy_from_the_same_zero_eV": -0.6}], "structure": {"about": "In Å, from the slab's nearest atom, with z along the outward normal.", "cell_ang": [[12.048, 0.0, 0.0], [-0.184, 12.041, 0.0], [0.0, 0.0, 32.0]], "adsorbate": ["Si 3.39 -0.64 -0.14", "C 3.20 -2.46 -0.38", "H 2.40 -2.87 0.25", "H 4.13 -2.98 -0.14", "H 2.95 -2.69 -1.42", "C 4.53 0.14 -1.37", "H 4.24 -0.07 -2.40", "H 4.58 1.23 -1.25", "H 5.53 -0.26 -1.23", "C 3.86 -0.20 1.60", "H 3.91 0.88 1.74", "H 4.85 -0.61 1.82", "H 3.16 -0.61 2.33", "F 1.89 0.00 -0.37"], "nearest_atoms_of_the_slab": ["H 0.00 0.00 0.00", "O 2.02 -2.93 -3.79", "H 7.62 -1.15 0.08", "O 6.31 -4.13 -1.05", "O 1.77 -0.28 -3.37", "O -0.83 0.47 -0.15", "O 7.20 -2.09 -2.48", "O 3.02 -5.27 -2.74", "O 7.30 -2.07 0.17", "O 2.04 2.35 -2.31", "O 7.20 2.50 -0.61", "O 4.20 2.18 -4.42", "O 8.47 0.22 -0.39", "Si 2.08 -4.57 -3.86", "Si 1.26 1.27 -3.25", "Si -0.76 1.75 -1.15", "O 8.02 1.19 -2.83", "O -0.69 -3.90 -0.25", "Si 7.45 -2.99 -1.12", "Si 8.33 1.58 -1.27", "O 0.23 2.92 -0.57", "O -0.25 1.29 -2.64", "H 7.11 3.44 -0.85", "O 4.83 -6.21 -1.06", "O 6.48 3.14 -3.51", "Si 1.37 -1.54 -4.34", "H -0.77 -4.49 0.50", "Si 6.21 -5.62 -1.62"]}}, "orbital_levels_from_the_vacuum_eV": {"about": "A thin slab's edges differ from a thick crystal's, and may be those of either face. An empty level within 1.2 eV of the vacuum is left out.", "r²SCAN+rVV10": {"clean_slab_over_the_whole_zone": {"highest_filled": -8.15, "lowest_empty": -1.94}, "free_adsorbate": {"highest_filled": -7.49}, "with_the_adsorbate_on_the_mesh": {"highest_filled": -7.56, "lowest_empty": -1.79, "shares_of_those_on_the_adsorbate": [0.98, 0.05]}}, "HSE06": {"clean_slab_over_the_whole_zone": {"highest_filled": -9.09, "lowest_empty": -1.75}, "free_adsorbate": {"highest_filled": -8.19}, "with_the_adsorbate_on_the_mesh": {"highest_filled": -8.22, "lowest_empty": -1.58, "shares_of_those_on_the_adsorbate": [0.98, 0.05]}}}, "runs_below": "They are those on the slab with its adsorbate, and any that ran out of memory. The references' had like inputs, and are left out with their warnings. The first steps were stopped after six on purpose, which the DFT code can call a failure.", "run_times": ["relaxations with a learned potential, and not DFT (115 atoms): 39 s on one shared H100.", "search for poses with the learned potential PET-MAD-S 1.6.0 and D3 (115 atoms): 1,028 s on 16 vCPUs (Intel Xeon).", "r²SCAN+rVV10 first steps from several poses in the DFT code, 3 runs (115 atoms): 150 to 379 s each on 8 vCPUs (AMD EPYC).", "r²SCAN+rVV10 relaxation, 5 runs (115 atoms): 22 to 84 s each on 8 vCPUs (AMD EPYC).", "r²SCAN+rVV10 single point, 3 runs (115 atoms): 87 to 156 s each on 8 vCPUs (AMD EPYC).", "rev-vdW-DF2 and RPBE single points (115 atoms): 33 s on 8 vCPUs (AMD EPYC).", "HSE06 single point (115 atoms): 12 s on one H200.", "ωB97M-V single point (115 atoms): 18 s on one H200."]}